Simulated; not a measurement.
{"material": "Ga(010) on TiN(110) (rock salt structure)", "family": "metal films on conducting carbides and nitrides", "design": {"metal": "Ga(010)", "substrate": "TiN(110)"}, "interface": "Ga(010) on TiN(110) (rock salt structure)", "metal_structure": "α-gallium", "model": "A clean film on a clean face, at 0 K. It is strained to a common cell with at least six of its atoms to a layer, and never to a smaller one or a multiple of that, even where the two lattices match, so it usually meets the face at many different sites. The work of adhesion is the work to part them, or twice the metal's surface energy if that is less. The contact angle follows from it by the Young–Dupré equation.", "method": "r²SCAN+rVV10 with PAW at 450 eV, in the DFT code. The learned potential PET-MAD searched for the face's reconstruction and the film's placing, and DFT relaxed the lowest that it found, with the ceramic's lower half held and the film's outer layers rigid. There is no dipole correction. Each material's crystal and surface energy, and an insulator's band edges, were calculated once beforehand, and aren't among this design's timed runs.", "check_against_measurements": {"summary": "The work of adhesion was compared with published wetting, mostly read at second hand (Samsonov 1980, Xiao 1996, Nicholas 1998, Frage 2002, and others). Nearly all is of liquid drops, whose works were divided by 0.78, the median ratio of the liquids' measured tensions to the calculated surface energies. Only six pairs on these crystals were scored, too few for a verdict. Changes between Ag, Cu, Co and Ni on TiN were 0.89 J/m² off, against 1.68 for predicting none. The one change of substrate was 2.7 J/m² off, against a single doubtful angle for Co on ZrN, so the least change is supported only for a change of metal. On TiN and TiC, Ag, Cu, Co and Sn came out 0.5 to 1.2 J/m² too high. Pairs that reacted in the laboratory or were disputed were left out, though some are allowed here, such as Co on TiC. The angle was not scored, and the height is unchecked. Those six are all on the rock salt structure. Two that were found later, Cu on Mo₂C and Ag on Ti₂SnC, were missed by 0.1 and 0.2 J/m². The second was calculated to wet fully, so its value is just twice silver's surface energy. The other structures are unchecked, as are films of Sb, Bi and compounds.", "properties": {"work of adhesion": {"bar": "missed, with an error in a change of 1.30 J/m² where at most 0.45 was allowed, on 4 independent changes where 8 were needed", "least_change_taken_as_resolved": "1.5 J/m²"}}}, "known_limit": "The work to part is the strained film's, while the metal's surface energy is the unstrained one. The contact angle, the cap on the work of adhesion and any interface energy therefore mix the two, and may be biased where the strain changes the film's area by over 5%, as it does in this cell. The size of that bias wasn't calculated.", "caution": "Some of these results are doubtful; see the notes after them.", "work_of_adhesion_J_per_m2": 2.36, "work_to_part_J_per_m2": 2.36, "work_to_part_before_sides_relax_J_per_m2": 2.81, "work_to_part_by_PET_MAD_J_per_m2": 2.15, "given_back_as_sides_relax_J_per_m2": {"film": 0.28, "ceramic": 0.17}, "contact_angle_degrees": 38, "metal_surface_energy_J_per_m2": 1.32, "ceramic_surface_energy_mean_of_both_faces_J_per_m2": 3.23, "first_layer_above_highest_ceramic_atom_angstrom": 2.08, "first_layer_to_nearest_ceramic_atom": {"Ga–Ti": {"least_angstrom": 2.72, "mean_angstrom": 2.78, "film_atoms": 8, "film_atoms_near_the_least": 8, "near_means_within_angstrom": 0.35}, "Ga–N": {"least_angstrom": 2.03, "mean_angstrom": 2.82, "film_atoms": 8, "film_atoms_near_the_least": 3, "near_means_within_angstrom": 0.35}}, "in_the_top_angstrom_of_a_cell_of_the_bare_face": "1 N and 1 Ti", "area_angstrom2": 75.7, "film_principal_strains": [0.0015, -0.0562], "angle_as_laid_between_film_shortest_in_plane_bond_and_face_shortest_repeat_degrees": 12.3, "k_mesh": [4, 2, 1], "crystals": ["Ga is indexed in Cmce, with a = 4.461 Å, b = 7.564 Å, c = 4.491 Å, as DFT relaxed it."], "structure_relaxed_by_PET_MAD": {"cell_angstrom": [[5.975, 0.0, 0.0], [0.0, 12.675, 0.0], [0.0, 0.0, 29.951]], "elements": ["Ti", "Ti", "Ti", "Ti", "Ti", "Ti", "N", "N", "N", "N", "N", "N", "Ti", "Ti", "Ti", "Ti", "Ti", "Ti", "N", "N", "N", "N", "N", "N", "Ti", "Ti", "Ti", "Ti", "Ti", "Ti", "N", "N", "N", "N", "N", "N", "Ti", "Ti", "Ti", "Ti", "Ti", "Ti", "N", "N", "N", "N", "N", "N", "Ti", "Ti", "Ti", "Ti", "Ti", "Ti", "N", "N", "N", "N", "N", "N", "Ti", "Ti", "Ti", "Ti", "Ti", "Ti", "N", "N", "N", "N", "N", "N", "Ga", "Ga", "Ga", "Ga", "Ga", "Ga", "Ga", "Ga", "Ga", "Ga", "Ga", "Ga", "Ga", "Ga", "Ga", "Ga", "Ga", "Ga", "Ga", "Ga", "Ga", "Ga", "Ga", "Ga", "Ga", "Ga", "Ga", "Ga", "Ga", "Ga", "Ga", "Ga", "Ga", "Ga", "Ga", "Ga", "Ga", "Ga", "Ga", "Ga", "Ga", "Ga", "Ga", "Ga", "Ga", "Ga", "Ga", "Ga"], "positions_angstrom": [[1.494, 2.112, 5.639], [1.494, 6.337, 5.639], [1.494, 10.562, 5.639], [4.481, 2.112, 5.639], [4.481, 6.337, 5.639], [4.481, 10.562, 5.639], [1.494, 0.001, 5.5], [1.494, 4.226, 5.5], [1.494, 8.451, 5.5], [4.481, 0.001, 5.5], [4.481, 4.226, 5.5], [4.481, 8.451, 5.5], [5.974, -0.0, 6.86], [5.974, 4.225, 6.86], [5.974, 8.45, 6.86], [2.987, -0.0, 6.86], [2.987, 4.225, 6.86], [2.987, 8.45, 6.86], [5.975, 2.112, 6.949], [5.975, 6.338, 6.949], [5.975, 10.563, 6.949], [2.988, 2.112, 6.949], [2.988, 6.338, 6.949], [2.988, 10.563, 6.949], [1.494, 2.113, 8.447], [1.494, 6.338, 8.447], [1.494, 10.563, 8.447], [4.481, 2.113, 8.447], [4.481, 6.338, 8.447], [4.481, 10.563, 8.447], [1.494, 0.0, 8.447], [1.494, 4.225, 8.447], [1.494, 8.45, 8.447], [4.481, 0.0, 8.447], [4.481, 4.225, 8.447], [4.481, 8.45, 8.447], [-0.003, -0.006, 9.973], [-0.003, 4.226, 9.952], [-0.003, 8.46, 9.971], [2.986, -0.006, 9.966], [2.985, 4.226, 9.952], [2.987, 8.459, 9.964], [-0.001, 2.113, 9.933], [0.017, 6.34, 9.943], [0.003, 10.566, 9.969], [2.988, 2.112, 9.932], [2.97, 6.339, 9.943], [2.987, 10.566, 9.969], [1.488, 2.121, 11.512], [1.487, 6.323, 11.553], [1.485, 10.57, 11.556], [4.475, 2.117, 11.517], [4.477, 6.335, 11.425], [4.482, 10.571, 11.54], [1.485, 0.004, 11.478], [1.492, 4.223, 11.465], [1.488, 8.439, 11.477], [4.485, 0.006, 11.48], [4.477, 4.22, 11.449], [4.482, 8.457, 11.454], [-0.003, 12.759, 12.911], [-0.019, 4.21, 12.867], [-0.007, 8.412, 12.883], [2.985, 12.734, 12.87], [2.995, 4.2, 12.876], [2.984, 8.409, 12.862], [5.974, 2.128, 12.832], [5.939, 6.301, 12.874], [5.984, 10.574, 12.965], [2.984, 2.135, 12.823], [3.019, 6.303, 12.869], [2.982, 10.571, 12.94], [7.578, 13.467, 15.137], [9.253, 22.999, 14.918], [7.498, 20.87, 15.126], [10.483, 16.741, 15.241], [7.441, 16.638, 15.217], [10.318, 12.997, 15.212], [5.824, 23.051, 14.982], [10.432, 19.274, 14.404], [6.055, 12.158, 16.867], [9.272, 21.105, 16.854], [6.087, 18.38, 16.74], [9.102, 15.046, 16.721], [11.892, 14.978, 16.722], [8.617, 24.46, 16.907], [11.757, 21.013, 16.914], [8.814, 18.377, 16.702], [6.222, 15.363, 19.244], [9.21, 12.194, 19.244], [6.222, 21.701, 19.244], [9.21, 18.532, 19.244], [8.702, 14.824, 19.244], [11.69, 24.331, 19.244], [8.702, 21.162, 19.244], [11.69, 17.993, 19.244], [10.704, 13.779, 20.669], [7.716, 23.285, 20.669], [10.704, 20.116, 20.669], [7.716, 16.948, 20.669], [7.208, 13.24, 20.669], [10.196, 22.747, 20.669], [7.208, 19.578, 20.669], [10.196, 16.409, 20.669], [7.716, 13.779, 23.026], [10.704, 23.285, 23.026], [7.716, 20.116, 23.026], [10.704, 16.948, 23.026], [7.208, 16.409, 23.026], [10.196, 13.24, 23.026], [7.208, 22.747, 23.026], [10.196, 19.578, 23.026], [6.222, 12.194, 24.451], [9.21, 21.701, 24.451], [6.222, 18.532, 24.451], [9.21, 15.363, 24.451], [11.69, 14.824, 24.451], [8.702, 24.331, 24.451], [11.69, 21.162, 24.451], [8.702, 17.993, 24.451]]}, "structure_relaxed_by_DFT": {"cell_angstrom": [[5.975, 0.0, 0.0], [0.0, 12.675, 0.0], [0.0, 0.0, 29.951]], "elements": ["Ti", "Ti", "Ti", "Ti", "Ti", "Ti", "N", "N", "N", "N", "N", "N", "Ti", "Ti", "Ti", "Ti", "Ti", "Ti", "N", "N", "N", "N", "N", "N", "Ti", "Ti", "Ti", "Ti", "Ti", "Ti", "N", "N", "N", "N", "N", "N", "Ti", "Ti", "Ti", "Ti", "Ti", "Ti", "N", "N", "N", "N", "N", "N", "Ti", "Ti", "Ti", "Ti", "Ti", "Ti", "N", "N", "N", "N", "N", "N", "Ti", "Ti", "Ti", "Ti", "Ti", "Ti", "N", "N", "N", "N", "N", "N", "Ga", "Ga", "Ga", "Ga", "Ga", "Ga", "Ga", "Ga", "Ga", "Ga", "Ga", "Ga", "Ga", "Ga", "Ga", "Ga", "Ga", "Ga", "Ga", "Ga", "Ga", "Ga", "Ga", "Ga", "Ga", "Ga", "Ga", "Ga", "Ga", "Ga", "Ga", "Ga", "Ga", "Ga", "Ga", "Ga", "Ga", "Ga", "Ga", "Ga", "Ga", "Ga", "Ga", "Ga", "Ga", "Ga", "Ga", "Ga"], "positions_angstrom": [[1.494, 2.112, 5.639], [1.494, 6.337, 5.639], [1.494, 10.562, 5.639], [4.481, 2.112, 5.639], [4.481, 6.337, 5.639], [4.481, 10.562, 5.639], [1.494, 0.001, 5.5], [1.494, 4.226, 5.5], [1.494, 8.451, 5.5], [4.481, 0.001, 5.5], [4.481, 4.226, 5.5], [4.481, 8.451, 5.5], [5.974, -0.0, 6.86], [5.974, 4.225, 6.86], [5.974, 8.45, 6.86], [2.987, -0.0, 6.86], [2.987, 4.225, 6.86], [2.987, 8.45, 6.86], [5.975, 2.112, 6.949], [5.975, 6.338, 6.949], [5.975, 10.563, 6.949], [2.988, 2.112, 6.949], [2.988, 6.338, 6.949], [2.988, 10.563, 6.949], [1.494, 2.113, 8.447], [1.494, 6.338, 8.447], [1.494, 10.563, 8.447], [4.481, 2.113, 8.447], [4.481, 6.338, 8.447], [4.481, 10.563, 8.447], [1.494, 0.0, 8.447], [1.494, 4.225, 8.447], [1.494, 8.45, 8.447], [4.481, 0.0, 8.447], [4.481, 4.225, 8.447], [4.481, 8.45, 8.447], [-0.001, -0.002, 9.984], [0.002, 4.222, 9.97], [0.004, 8.458, 9.991], [2.986, -0.001, 9.976], [2.984, 4.222, 9.976], [2.983, 8.456, 9.986], [-0.0, 2.112, 9.922], [0.012, 6.336, 9.938], [0.003, 10.568, 9.959], [2.987, 2.113, 9.922], [2.975, 6.336, 9.938], [2.986, 10.568, 9.957], [1.493, 2.126, 11.48], [1.492, 6.328, 11.545], [1.494, 10.568, 11.529], [4.479, 2.12, 11.487], [4.48, 6.327, 11.415], [4.481, 10.569, 11.503], [1.49, 0.012, 11.463], [1.495, 4.225, 11.46], [1.49, 8.443, 11.47], [4.482, 0.012, 11.464], [4.479, 4.219, 11.446], [4.481, 8.449, 11.451], [-0.003, 12.759, 12.868], [-0.008, 4.198, 12.848], [-0.003, 8.417, 12.857], [2.989, 12.745, 12.848], [2.993, 4.193, 12.865], [2.984, 8.414, 12.844], [5.973, 2.127, 12.8], [5.934, 6.306, 12.863], [5.976, 10.585, 12.922], [2.987, 2.13, 12.797], [3.029, 6.308, 12.868], [2.991, 10.585, 12.914], [7.526, 13.524, 15.075], [9.225, 22.979, 14.912], [7.473, 20.906, 15.112], [10.508, 16.727, 15.234], [7.435, 16.661, 15.19], [10.38, 13.018, 15.169], [5.809, 23.068, 14.933], [10.452, 19.306, 14.415], [6.102, 12.143, 16.871], [9.241, 20.995, 16.858], [6.073, 18.376, 16.761], [9.064, 15.065, 16.745], [11.907, 15.002, 16.762], [8.698, 24.581, 16.87], [11.747, 21.02, 16.915], [8.859, 18.304, 16.724], [6.219, 15.361, 19.261], [9.207, 12.192, 19.261], [6.219, 21.699, 19.261], [9.207, 18.53, 19.261], [8.699, 14.822, 19.261], [11.686, 24.329, 19.261], [8.699, 21.16, 19.261], [11.686, 17.991, 19.261], [10.701, 13.777, 20.686], [7.713, 23.283, 20.686], [10.701, 20.114, 20.686], [7.713, 16.946, 20.686], [7.205, 13.238, 20.686], [10.193, 22.745, 20.686], [7.205, 19.576, 20.686], [10.193, 16.407, 20.686], [7.713, 13.777, 23.043], [10.701, 23.283, 23.043], [7.713, 20.114, 23.043], [10.701, 16.946, 23.043], [7.205, 16.407, 23.043], [10.193, 13.238, 23.043], [7.205, 22.745, 23.043], [10.193, 19.576, 23.043], [6.219, 12.192, 24.467], [9.207, 21.699, 24.467], [6.219, 18.53, 24.467], [9.207, 15.361, 24.467], [11.686, 14.822, 24.467], [8.699, 24.329, 24.467], [11.686, 21.16, 24.467], [8.699, 17.991, 24.467]]}, "notes_on_the_results": {"warnings": ["The first layer's atoms have moved sideways against one another by 0.8 Å in rms, so that layer has turned or rearranged under the rest of the film, and the results are for that structure. In PET-MAD this placing takes 2.15 J/m² to part, against a median of 2.13 for all 16.", "Ga(010) is a costly face of α-Ga (1.32 J/m², against 0.75 for (100) by the same method), so it overstates how strongly gallium can hold."]}, "run_times": ["search of a film's placings with PET-MAD (120 atoms): 90 s on 16 vCPUs (AMD EPYC).", "r²SCAN+rVV10 relaxation of a slab, 6 runs (48 to 120 atoms): 54 to 655 s each on 16 vCPUs (AMD EPYC)."]}